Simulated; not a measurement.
{"material": "amorphous SiO₂/largely crystalline HfO₂ with an oxide layer of 75% Tb and 25% Ti", "family": "dipole layers between amorphous silica and largely crystalline hafnia", "design": {"dopant": "Ti", "codopant": "Tb", "share": 75}, "added_cations_1e14_per_cm2": {"Tb": 5.44, "Ti": 1.81}, "method": "Learned potentials made this structure. NEP89 quenched the two films, and PET-MAD relaxed them, and then, with every mass set to 25 u, melted the middle of the stack at 5000 K, held it at 3200 K for 4.5 ps, cooled it to 1400 K in 9 ps and then to 100 K, and relaxed it. r²SCAN in our DFT code at 500 eV (PAW, Γ point, dipole correction) then relaxed it for up to 12 steps, towards 0.12 eV/Å. Atoms tagged 0 stayed where the potentials put them, and those tagged 2 moved as one body. The undoped stacks' and crystalline oxides' values were calculated beforehand in our DFT code, with the same PAW files. A threshold shift is the vacuum step of a blank, which is the same stack with a layer of HfO₂, less this stack's. The learned potential is poor for open 4f shells, so it melted Y in place of Tb, and only the DFT relaxation tells the two apart. There Tb is trivalent, with its 4f electrons held in the core, so their levels are left out of the gap.", "check_against_measurements": "This method missed its check: for six elements, differences between mean shifts were 0.32 V off, where 0.25 was allowed and predicting no change gives 0.44. That supports a large change's direction, and not its size. The other quantities are unchecked. No measured shift was compared for Tb. Measured with Ti alone, in other stacks: about +0.25 V for 1 nm of its oxide (Maeng et al., Applied Physics Letters 96, 082905, 2010).", "limits": "There is no silicon channel, gate metal or fixed charge, and the layer was put at the interface by hand. The potentials have no explicit long-range electrostatics. PET-MAD's energies favour large dipoles more than r²SCAN's do, so it probably exaggerates differences between layers. The slab's free faces can set its gap. The melt's height is fixed by an assumed volume for each oxide, which the added thickness mostly repeats.", "note": "This is one small glass. Its step scatters from glass to glass by 0.6 to 1.2 V, depending on the layer, so only the mean of many is a prediction. A state's shares are as our DFT code divides it among the atoms, and another division would give other shares.", "caution": "Some of these results are doubtful; see the notes after them.", "zero_of_the_shifts": "The blank only adds HfO₂ to HfO₂, which should shift nothing, yet its vacuum step lies 0.26 ± 0.05 V from that of the stack with no layer, for an unknown cause. So the zero of these shifts is unsure by about that much, and those from the blank were mostly more negative than the measured ones. This layer's mean shift is negative from the blank and positive from the stack with no layer, so the calculation doesn't show which way it moves a threshold.", "threshold_shift_of_all_cells_V": {"mean": -0.257, "standard_error": 0.068, "cells": 128, "mean_from_the_stack_with_no_layer": 0.008}, "r2SCAN": {"vacuum_step_hafnia_less_silica_eV": -0.421, "slab_gap_eV": 3.755, "highest_filled_state_shares": {"O": 0.94, "Si": 0.0, "Hf": 0.05, "Tb": 0.01, "Ti": 0.0}, "lowest_empty_state_shares": {"O": 0.24, "Si": 0.01, "Hf": 0.02, "Tb": 0.03, "Ti": 0.69}, "threshold_shift_V": -1.355, "largest_force_left_eV_per_angstrom": 0.103, "dopants": {"Tb": {"effective_coordination_number": 5.63, "oxygen_bond_angstrom": 2.304, "share_of_its_oxygens_on_Si": 0.61, "share_of_its_oxygens_on_Hf": 0.64}, "Ti": {"effective_coordination_number": 3.77, "oxygen_bond_angstrom": 1.821, "share_of_its_oxygens_on_Si": 0.25, "share_of_its_oxygens_on_Hf": 0.5}}, "Si_O_Si_bridges": 39, "oxygens_on_one_Si": 18, "O_O_bonds": 0}, "structure_from_the_learned_potentials": {"cell_angstrom": [10.5, 10.5, 30.0], "elements": "O O Si O Si Si Si O O O O Si O O O O O O O Si O Si O Si O Si Si O O Si O Si O O O O O Si O O Si O Si Si O O Si O O O O Si Si O O O Si O Si O O O O O O O O Si O Si Si O O O O O Hf O O Hf Hf Hf O O Hf O O O O O Hf O O Hf Hf Hf Hf O O O O O Hf O Hf O O O Hf O O O O O O O Hf Hf Hf Hf Hf O Hf Hf O O O O O O Hf O O Hf O O O Hf O O Hf O O O O Tb O O O Tb O O Ti Tb O O O O Ti O O O Tb Tb Tb", "tags": "101011100100100101101010100100100100001110111010000001001110011101100010112121111111211222211212121111211221211222221111112121111111211112211111111111111111111111111", "positions_angstrom": [[3.771, 1.43, 10.23], [4.858, 1.587, 7.848], [5.013, 6.813, 9.731], [4.294, 5.002, 6.926], [0.343, 4.719, 12.19], [3.538, 0.843, 11.729], [4.746, 7.761, 16.744], [9.667, 4.363, 6.33], [8.791, 8.791, 8.474], [0.337, 3.505, 13.247], [9.619, 6.216, 7.994], [8.195, 3.984, 6.951], [4.136, 5.83, 10.65], [8.882, 0.385, 5.379], [7.023, 5.058, 6.595], [10.185, 4.41, 10.714], [2.601, 3.229, 6.114], [4.975, 0.476, 12.434], [8.356, 2.615, 10.929], [2.325, 1.642, 6.215], [8.527, 6.713, 15.076], [7.65, 1.052, 6.225], [7.445, 0.266, 11.689], [9.894, 7.629, 8.73], [9.755, 0.078, 15.555], [5.708, 5.776, 7.183], [1.197, 8.036, 6.454], [7.768, 6.98, 12.563], [0.794, 8.129, 8.052], [0.125, 5.529, 6.9], [6.748, 9.751, 14.033], [8.999, 10.402, 8.479], [2.305, 1.253, 7.818], [4.539, 8.743, 17.962], [0.942, 1.291, 5.472], [7.701, 0.554, 7.777], [5.988, 5.991, 8.77], [3.509, 1.893, 8.725], [9.934, 0.94, 12.409], [6.261, 7.509, 10.623], [3.534, 5.628, 12.127], [0.524, 9.231, 5.602], [6.512, 0.51, 13.021], [4.31, 2.069, 15.966], [0.922, 2.144, 15.579], [8.339, 3.732, 8.548], [8.593, 5.974, 13.615], [3.242, 3.494, 8.734], [4.696, 9.592, 7.291], [5.389, 7.23, 6.521], [7.774, 2.646, 6.172], [4.857, 0.524, 6.59], [4.173, 8.086, 7.199], [7.7, 5.195, 10.663], [3.883, 7.493, 8.692], [3.593, 0.827, 5.606], [8.674, 3.998, 10.146], [3.569, 3.528, 16.242], [7.781, 6.808, 10.915], [1.544, 5.079, 7.56], [6.196, 0.616, 5.691], [10.111, 5.972, 12.966], [2.618, 10.007, 11.533], [9.223, 7.281, 10.262], [0.556, 6.672, 5.833], [9.375, 0.405, 9.943], [1.947, 5.142, 12.102], [10.387, 0.167, 5.959], [2.803, 8.039, 6.338], [2.924, 4.26, 7.33], [8.771, 1.074, 11.268], [10.269, 0.291, 7.569], [7.604, 2.891, 20.059], [8.341, 1.097, 21.821], [5.982, 4.575, 22.797], [4.936, 2.812, 21.369], [1.707, 6.321, 23.774], [4.889, 6.358, 21.344], [3.03, 4.631, 20.016], [0.093, 3.269, 17.114], [3.724, 4.524, 18.031], [7.059, 2.824, 17.787], [7.855, 1.006, 18.118], [8.406, 8.064, 21.815], [9.392, 1.073, 23.552], [2.374, 8.118, 20.188], [0.408, 4.526, 20.514], [5.98, 1.074, 22.804], [8.178, 2.822, 23.899], [3.037, 8.073, 23.736], [6.87, 6.327, 22.179], [9.957, 9.554, 19.473], [3.634, 7.077, 12.835], [1.707, 9.818, 23.778], [3.904, 8.086, 21.876], [6.871, 2.824, 22.18], [1.416, 9.957, 19.978], [8.176, 6.317, 23.894], [7.856, 4.788, 18.032], [6.064, 5.875, 14.523], [0.386, 1.149, 20.507], [4.659, 2.361, 14.426], [9.394, 4.573, 23.539], [7.515, 6.292, 20.221], [1.218, 0.022, 16.053], [3.033, 1.071, 23.725], [10.456, 2.815, 22.836], [3.798, 7.95, 15.431], [6.871, 9.825, 22.182], [8.371, 4.544, 21.824], [2.445, 6.277, 21.921], [8.176, 9.819, 23.905], [10.455, 6.32, 22.838], [10.454, 9.819, 22.847], [5.98, 8.075, 22.806], [0.667, 4.568, 24.612], [4.007, 4.571, 21.909], [3.966, 1.07, 21.908], [7.023, 5.953, 16.533], [8.876, 4.708, 19.846], [1.413, 2.836, 20.092], [1.854, 10.002, 14.238], [9.392, 8.073, 23.548], [8.537, 8.036, 19.632], [3.035, 4.575, 23.724], [6.25, 7.978, 16.026], [9.904, 2.828, 18.93], [2.425, 9.895, 21.926], [8.092, 4.42, 13.624], [1.803, 5.755, 15.151], [6.088, 3.884, 14.092], [4.882, 9.811, 21.284], [0.667, 1.073, 24.621], [8.836, 0.906, 19.808], [2.25, 6.204, 18.058], [4.285, 4.464, 12.973], [10.362, 5.207, 17.012], [1.706, 2.82, 23.772], [0.666, 8.067, 24.619], [7.462, 9.792, 20.202], [1.552, 6.237, 20.027], [5.282, 3.573, 18.564], [5.499, 1.566, 16.948], [2.469, 2.826, 21.903], [0.505, 8.703, 12.503], [4.077, 0.251, 18.21], [1.943, 3.19, 18.19], [8.823, 2.811, 16.33], [8.128, 7.667, 17.684], [1.834, 7.735, 14.019], [6.479, 3.956, 16.032], [1.795, 10.188, 18.005], [1.092, 10.306, 12.554], [8.387, 8.913, 15.9], [3.004, 1.026, 19.99], [3.23, 0.874, 16.214], [7.091, 1.931, 13.636], [0.685, 8.192, 16.023], [1.086, 6.457, 16.62], [10.11, 6.692, 19.609], [5.006, 6.177, 17.258], [2.548, 1.775, 12.608], [9.313, 2.163, 14.344], [5.509, 7.84, 13.862], [2.456, 3.373, 14.084]]}, "structure_after_r2SCAN": {"cell_angstrom": [10.5, 10.5, 30.0], "elements": "O O Si O Si Si Si O O O O Si O O O O O O O Si O Si O Si O Si Si O O Si O Si O O O O O Si O O Si O Si Si O O Si O O O O Si Si O O O Si O Si O O O O O O O O Si O Si Si O O O O O Hf O O Hf Hf Hf O O Hf O O O O O Hf O O Hf Hf Hf Hf O O O O O Hf O Hf O O O Hf O O O O O O O Hf Hf Hf Hf Hf O Hf Hf O O O O O O Hf O O Hf O O O Hf O O Hf O O O O Tb O O O Tb O O Ti Tb O O O O Ti O O O Tb Tb Tb", "tags": "101011100100100101101010100100100100001110111010000001001110011101100010112121111111211222211212121111211221211222221111112121111111211112211111111111111111111111111", "positions_angstrom": [[3.749, 1.425, 10.223], [4.858, 1.587, 7.848], [4.999, 6.812, 9.721], [4.294, 5.002, 6.926], [0.199, 4.834, 12.146], [3.401, 0.878, 11.72], [4.441, 7.918, 16.602], [9.667, 4.363, 6.33], [8.791, 8.791, 8.474], [0.169, 3.6, 13.162], [9.619, 6.216, 7.994], [8.195, 3.984, 6.951], [4.111, 5.83, 10.628], [8.882, 0.385, 5.379], [7.023, 5.058, 6.595], [10.094, 4.5, 10.66], [2.601, 3.229, 6.114], [4.812, 0.454, 12.46], [8.255, 2.678, 10.913], [2.325, 1.642, 6.215], [8.314, 6.852, 15.025], [7.65, 1.052, 6.225], [7.273, 0.351, 11.617], [9.894, 7.629, 8.73], [9.498, 0.262, 15.426], [5.708, 5.776, 7.183], [1.197, 8.036, 6.454], [7.66, 7.082, 12.508], [0.794, 8.129, 8.052], [0.125, 5.529, 6.9], [6.668, 9.869, 13.996], [8.999, 10.402, 8.479], [2.305, 1.253, 7.818], [4.178, 8.904, 17.803], [0.942, 1.291, 5.472], [7.701, 0.554, 7.777], [5.988, 5.991, 8.77], [3.509, 1.893, 8.725], [9.756, 1.011, 12.391], [6.222, 7.576, 10.558], [3.385, 5.722, 12.066], [0.524, 9.231, 5.602], [6.367, 0.601, 12.971], [4.062, 2.194, 15.907], [0.64, 2.302, 15.531], [8.339, 3.732, 8.548], [8.426, 6.08, 13.592], [3.242, 3.494, 8.734], [4.696, 9.592, 7.291], [5.389, 7.23, 6.521], [7.774, 2.646, 6.172], [4.857, 0.524, 6.59], [4.173, 8.086, 7.199], [7.622, 5.254, 10.642], [3.883, 7.493, 8.692], [3.593, 0.827, 5.606], [8.594, 4.053, 10.138], [3.307, 3.645, 16.162], [7.733, 6.869, 10.88], [1.544, 5.079, 7.56], [6.196, 0.616, 5.691], [9.956, 6.068, 12.946], [2.478, 10.061, 11.486], [9.203, 7.294, 10.25], [0.556, 6.672, 5.833], [9.305, 0.438, 9.943], [1.787, 5.281, 12.023], [10.387, 0.167, 5.959], [2.803, 8.039, 6.338], [2.924, 4.26, 7.33], [8.629, 1.129, 11.231], [10.269, 0.291, 7.569], [7.236, 3.077, 19.951], [7.908, 1.323, 21.736], [5.555, 4.815, 22.697], [4.525, 3.051, 21.268], [1.28, 6.561, 23.674], [4.474, 6.602, 21.243], [2.66, 4.855, 19.912], [-0.231, 3.464, 17.042], [3.391, 4.711, 17.933], [6.743, 3.005, 17.726], [7.592, 1.202, 18.006], [7.975, 8.299, 21.719], [8.966, 1.312, 23.452], [1.984, 8.354, 20.073], [0.049, 4.759, 20.436], [5.554, 1.314, 22.704], [7.752, 3.062, 23.798], [2.61, 8.313, 23.635], [6.443, 6.567, 22.079], [9.578, 9.751, 19.424], [3.459, 7.198, 12.702], [1.281, 10.058, 23.678], [3.486, 8.326, 21.783], [6.444, 3.064, 22.079], [1.014, 10.184, 19.897], [7.75, 6.557, 23.794], [7.526, 4.981, 17.962], [5.871, 6.023, 14.395], [-0.012, 1.378, 20.432], [4.477, 2.464, 14.383], [8.967, 4.813, 23.439], [7.114, 6.521, 20.128], [0.939, 0.192, 15.947], [2.606, 1.31, 23.625], [10.029, 3.055, 22.736], [3.541, 8.094, 15.257], [6.444, 10.064, 22.082], [7.948, 4.77, 21.72], [2.033, 6.52, 21.82], [7.749, 10.058, 23.805], [10.028, 6.56, 22.738], [10.028, 10.058, 22.747], [5.553, 8.314, 22.706], [0.241, 4.808, 24.512], [3.591, 4.813, 21.82], [3.547, 1.315, 21.822], [6.742, 6.136, 16.457], [8.527, 4.957, 19.771], [1.048, 3.056, 19.991], [1.584, 10.109, 14.143], [8.966, 8.313, 23.448], [8.137, 8.256, 19.544], [2.608, 4.814, 23.624], [5.953, 8.138, 15.915], [9.571, 3.07, 18.857], [2.015, 10.125, 21.833], [7.916, 4.533, 13.605], [1.551, 5.864, 15.093], [5.88, 4.01, 14.04], [4.466, 10.054, 21.156], [0.24, 1.313, 24.521], [8.465, 1.125, 19.746], [1.908, 6.411, 17.956], [4.077, 4.567, 12.959], [10.014, 5.396, 16.924], [1.28, 3.06, 23.672], [0.239, 8.307, 24.519], [7.056, 10.022, 20.101], [1.178, 6.463, 19.912], [4.931, 3.767, 18.468], [5.198, 1.704, 16.942], [2.066, 3.066, 21.814], [0.317, 8.776, 12.349], [3.716, 0.414, 18.17], [1.61, 3.409, 18.09], [8.518, 2.991, 16.253], [7.782, 7.838, 17.596], [1.632, 7.822, 13.915], [6.189, 4.128, 15.965], [1.421, 10.423, 17.917], [0.899, 10.376, 12.446], [8.139, 9.083, 15.783], [2.583, 1.269, 19.904], [2.959, 1.006, 16.1], [6.88, 2.051, 13.539], [0.416, 8.347, 15.903], [0.766, 6.614, 16.515], [9.715, 6.907, 19.539], [4.686, 6.341, 17.114], [2.418, 1.859, 12.535], [9.094, 2.318, 14.277], [5.314, 7.99, 13.742], [2.256, 3.469, 14.046]]}, "notes_on_the_results": {"known_limit": "Where our DFT code holds a lanthanide's 4f shell in the core, it uses pslibrary's PAW files with an added f projector. That projector was set by agreement with VASP, so a repeat in VASP isn't wholly independent. "}, "run_times": ["melt and quench of 2 cells with the learned potential PET-MAD, 64 runs (165 atoms): 2,053 to 5,616 s each on 4 vCPUs (AMD EPYC, Intel Xeon).", "r²SCAN relaxation in our DFT code, 128 runs (165 atoms): 130 to 933 s each on 16 vCPUs (AMD EPYC, Intel Xeon).", "HSE06 single point in our DFT code, 4 runs (165 atoms): 661 to 766 s each on 16 vCPUs (AMD EPYC)."]}